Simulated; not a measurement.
{"property": "capture of carriers at a defect's level", "host": "wurtzite AlN", "formula": "AlN", "space_group": "P6_3mc", "defect": "O on a site of N next to a vacancy of N", "symbol": "O_N–v_N", "level": "(0/-1)", "method": "Every value is calculated by DFT, and not measured, in our plane-wave PAW DFT code. Each is under its method's name: the screened hybrid HSE06; DD-r²SCAN, which is r²SCAN with a share of 1/ε∞ = 0.236 of unscreened exact exchange; the middle-range hybrid HISS; or plain r²SCAN, whose gap is too narrow. The cell has 160 sites, on r²SCAN's lattice, with one mean-value k-point and smooth cutoffs centred on 510 eV (HSE06 and HISS) and 540 eV (DD-r²SCAN and r²SCAN). Each charge's start came from a search of many sites, shapes and spins in r²SCAN and HSE06, on an earlier build. HSE06 relaxed those starts. To find two states that a downhill path joins, one charge's structure is then given the other charge and relaxed. Each method relaxed both states at those spins, and followed each along the line through the minima, with closed shells kept unpolarised. Lower electronic states were searched for at both minima's structures, and not at the other points. The points take a looser SCF tolerance than the default, which moved a test's energy by under 0.2 meV. Where the carrier leaves its orbital on the defect, the difference of the two curves is extended as a straight line. Levels have Kumagai and Oba's correction (Phys. Rev. B 89, 195205), and count from that method's own band edges. The ions beyond the cell are added, as a second vibration that a point charge displaces, to the relaxation energies, Huang–Rhys factors, light, barriers and cross-sections. Cross-sections follow Alkauskas, Yan and Van de Walle (Phys. Rev. B 90, 075202), on each method's anharmonic curves. All take HSE06's electron–phonon coupling with the bands within 26 meV of the edge, uncorrected for the cell's charge, and a point charge's Sommerfeld factor at HSE06's harmonic mean mass. That analysis is by our own code. There is no spin–orbit coupling, dispersion term, vibrational entropy or narrowing of the gap by vibrations.", "lab_check": {"result": "This kind missed most of the marks that were set before it was compared with measurements. Only its levels passed. The figures are HSE06's, mostly for Si, Ge and GaN, and no gate oxide or silicon nitride was checked.", "levels": "Passed in HSE06 and DD-r²SCAN, and missed in the other two. 55 of 57 were found, and missed by 0.13 eV on average (10% of the gap), and by up to 0.67. DD-r²SCAN's missed by 0.13, HISS's by 0.18 and r²SCAN's by 0.28. Differences within a host missed by 0.14 eV, which is 90% of their mean size, though those over 0.2 eV had the right sign in 93% of pairs. The only three in oxides (Ga₂O₃ and ZnO) were all about 0.4 eV too shallow (34 to 71% of their depth). HSE06's gaps of GaN and AlN are 8% too narrow, and the other hybrids' 5 to 16% too wide. Oxides' gaps may be further off.", "relaxation_energies": "Missed. 20 were too large by 0.17 eV on average (53% of the measured mean), as an offset and not a factor, and the other hybrids' were larger still. In GaN about 0.07 eV of that comes from how the measured ones are defined. Changes within a host were good to 28%, and those over 0.1 eV had the right sign in 96% of pairs. Ten phonon energies were 37% too low, largely as they leave out the ions beyond the cell.", "light": "Missed. All 16 energies were too low, by 0.45 eV on average (17%; DD-r²SCAN's missed by 12% and HISS's by 11%) and by up to 1.3 in ZnO, though changes over 0.2 eV within a host all had the right sign. Ten widths in GaN were within 11% on average, but their order was unreliable.", "cross_sections": "Missed badly. 30 of 44 got a value. The 16 that release under three times their relaxation energy were off by a median factor of 10, and by up to 10⁵. The other 14 were off by a median factor of about 6,000, and by up to 10¹⁰ or more, nearly all too low, as were all 7 at attractive centres.", "barriers": "Missed. The cross-sections' own had a value for only 11, which missed by 0.02 eV on average, or as much as their size. Of the 16 classical barriers on the curves, 8 were under 0.1 eV, and the rest were 0.12 to 2.3 eV. So a high barrier or a small cross-section here doesn't show that the real capture is slow."}, "known_error": "A random sample, of 69 levels of 25 defects, was repeated in HSE06 in a cell about twice as large, at one k-point. In gaps over 2 eV the levels moved by 0.3% of the gap on average, the relaxation energies by 1.5% of their mean and the barriers by 5% of theirs. In narrower gaps those were 1.3%, 7% and 27%, the last mostly in a few cases. Cross-sections typically moved under twofold, but at worst by over 10⁵ (in Ge). By the later, fuller set of those repeats, about one in nine distances between the minima, and one in seven Huang–Rhys factors, moved by 10% or more. Searching 26 crossings in all coordinates changed their barriers by about 20% of their mean, and lowered 5 by over 0.1 eV. In a small cell, VASP's HSE06 repeated 172 sums of the two relaxation energies to 0.3% of their mean in the wider gaps, and to 0.5% in the narrower. In one more it ended in another electronic state, and was 55% higher. A barrier that rests on an extended curve is rough. Searching 61 defects again, with three times the random moves, found a lower state at 7 of their 183 stable charges (4%).", "definitions": "Q is the mass-weighted distance along the straight line from the higher charge's minimum (x = 0) to the lower's (x = 1). A charge's relaxation energy is its energy at the other's structure above its own minimum. Its phonon energy is from the cell's curvature along Q about that minimum, and its Huang–Rhys factor counts the phonons in its relaxation. A barrier on the curves is the least classical energy at which the two states meet, with the carrier at its band's edge. Tunnelling or a crossing off the line can make a real activation energy far lower, and a repulsive centre's field adds to it. Marcus's is (released − λ)²/4λ, for the mean relaxation energy λ, where the two are within twofold. A capture is inverted if it releases more than the final charge's relaxation energy. Light's energies are vertical ones, between the level and that band's edge. They're given where they lie in the gap and both charges keep the carrier on the defect, and don't show that it glows. A width is at half height, for a Gaussian. It takes one vibration along the line for all those in the cell, and so is narrower than they would give wherever soft and stiff ones both take part. A cross-section is for direct capture by many phonons alone, into one final structure, and is the coefficient over √(3kT/m), with the density-of-states mass. It leaves out capture through excited or hydrogen-like states, other vibrations, Auger capture and light, so a real one can be far larger. The carrier is taken to be in its band, though many oxides trap holes by themselves. A host's atom between the sites, with an empty site beside it, has sometimes just swung aside by about 1 Å, with its bonds whole. A small v is a vacancy.", "notes_with_values_in_HSE06_unless_they_name_another_method": ["Some of these results are doubtful; see the notes after them."], "band_gap_eV": {"HSE06": 5.59, "DD-r²SCAN": 6.65, "HISS": 6.62, "r²SCAN": 4.91}, "level_above_valence_band_eV": {"HSE06": 4.8, "DD-r²SCAN": 5.28, "HISS": 5.36, "r²SCAN": 4.17}, "distance_between_the_minima_u½Å": {"HSE06": 2.31, "DD-r²SCAN": 2.51, "HISS": 2.48, "r²SCAN": 2.3}, "longest_move_of_an_atom_Å": {"HSE06": 0.31, "DD-r²SCAN": 0.35, "HISS": 0.34, "r²SCAN": 0.32}, "part_of_each_relaxation_energy_from_ions_beyond_the_cell_eV": 0.2, "states": [{"charge": 0, "net_spin_μB": 0, "structure_in_HSE06": "One O lies 0.33 Å from a 4-fold site of N, with 4 Al at 1.83 to 2.10 Å. A 4-fold site of N is empty, 3.39 Å from the O.", "relaxation_energy_eV": {"HSE06": 0.92, "DD-r²SCAN": 0.97, "HISS": 0.97, "r²SCAN": 0.92}, "phonon_energy_meV": {"HSE06": 36, "DD-r²SCAN": 35, "HISS": 34, "r²SCAN": 37}, "Huang_Rhys_factor": {"HSE06": 22.0, "DD-r²SCAN": 24.0, "HISS": 24.0, "r²SCAN": 21.0}}, {"charge": -1, "net_spin_μB": 1, "structure_in_HSE06": "One O lies 0.50 Å from a 4-fold site of N, with 3 Al at 1.79 to 1.84 Å. A 4-fold site of N is empty, 3.54 Å from the O.", "relaxation_energy_eV": {"HSE06": 0.88, "DD-r²SCAN": 0.97, "HISS": 1.01, "r²SCAN": 0.86}, "phonon_energy_meV": {"HSE06": 36, "DD-r²SCAN": 36, "HISS": 37, "r²SCAN": 36}, "Huang_Rhys_factor": {"HSE06": 21.0, "DD-r²SCAN": 23.0, "HISS": 23.0, "r²SCAN": 20.0}}], "electron_capture": {"reaction": "O_N–v_N(0) + e⁻ → O_N–v_N(-1)", "centre": "neutral", "energy_released_eV": {"HSE06": 0.79, "DD-r²SCAN": 1.37, "HISS": 1.26, "r²SCAN": 0.74}, "barrier_rests_on_an_extended_curve_in": "DD-r²SCAN and HISS", "barrier_on_the_curves_eV": {"HSE06": 0.0, "DD-r²SCAN": 0.06, "HISS": 0.02, "r²SCAN": 0.01}, "Marcus's_barrier_eV": {"HSE06": 0.0, "DD-r²SCAN": 0.04, "HISS": 0.02, "r²SCAN": 0.01}, "emitted_light_eV": {"DD-r²SCAN": 0.4, "HISS": 0.25}, "absorbed_light_that_frees_the_carrier_eV": {"HSE06": 1.71, "DD-r²SCAN": 2.34, "HISS": 2.23, "r²SCAN": 1.66}, "doubts_on_the_cross_section": "The coupling along the line is very weak, as it is where symmetry forbids it, so other vibrations, or a band just past the edge, may carry the capture.", "direct_multiphonon_cross_section_at_300_K_cm²": {"HSE06": 2.7e-17, "DD-r²SCAN": 8.9e-18, "HISS": 2e-17, "r²SCAN": 2.4e-17}, "its_range_among_the_hybrids_in_decades": 0.5, "in_HSE06": {"coupling_eV_per_u½Å": 0.002, "coupling_taken_at": "O_N–v_N(-1)", "Sommerfeld_factor_at_300_K": 1.0, "coefficient_at_300_K_cm³_per_s": 5.8e-10, "cross_section_cm²": {"150 K": 4.3e-17, "450 K": 2e-17}, "its_activation_energy_near_300_K_eV": -0.02}}, "hole_capture": {"reaction": "O_N–v_N(-1) + h⁺ → O_N–v_N(0)", "centre": "attractive", "energy_released_eV": {"HSE06": 4.8, "DD-r²SCAN": 5.28, "HISS": 5.36, "r²SCAN": 4.17}, "barrier_rests_on_an_extended_curve_in": "HSE06, DD-r²SCAN, HISS and r²SCAN", "barrier_on_the_curves_eV": {"HSE06": "over 2.5", "DD-r²SCAN": "over 2.5", "HISS": "over 2.5", "r²SCAN": "over 2.5"}, "Marcus's_barrier_eV": {"HSE06": "over 2.5", "DD-r²SCAN": "over 2.5", "HISS": "over 2.5", "r²SCAN": "over 2.5"}, "emitted_light_eV": {"HSE06": 3.88, "DD-r²SCAN": 4.31, "HISS": 4.39, "r²SCAN": 3.24}, "its_width_at_0_K_eV": {"HSE06": 0.5, "DD-r²SCAN": 0.5, "HISS": 0.5, "r²SCAN": 0.5}, "absorbed_light_that_frees_the_carrier_eV": {"DD-r²SCAN": 6.25, "HISS": 6.37}, "doubts_on_the_cross_section": "In HSE06 the capture releases over three times its relaxation energy, where one vibration gives far too little, and other routes usually take over. An attractive centre often captures much faster through its hydrogen-like states.", "direct_multiphonon_cross_section_at_300_K_cm²": {"HSE06": "under 1e-24", "DD-r²SCAN": "under 1e-24", "HISS": "under 1e-24", "r²SCAN": "under 1e-24"}, "in_HSE06": {"coupling_eV_per_u½Å": 0.004, "coupling_taken_at": "O_N–v_N(0)", "Sommerfeld_factor_at_300_K": 16.0}}, "agreement_between_methods": {"the_level_lies": {"in the gap's upper half": "HSE06, DD-r²SCAN, HISS and r²SCAN"}, "the_lower_barrier_on_the_curves_is": {"the electron's": "HSE06, DD-r²SCAN, HISS and r²SCAN"}, "the_electron's_capture_is": {"not inverted": "HSE06 and r²SCAN", "inverted": "DD-r²SCAN and HISS"}, "the_hole's_capture_is": {"inverted": "HSE06, DD-r²SCAN, HISS and r²SCAN"}, "range_of_λ_among_the_hybrids_as_percent_of_its_mean": 9}, "atoms_in_HSE06": {"orbital_that_takes_the_carrier": "By Löwdin's projections at x = 0.5 and one k-point, which can make like atoms differ, it has 16% on Al4 (mostly p), 15% on Al1 (mostly p), 14% on Al2 (mostly p), 14% on Al5 (mostly p) and 6% on N1 (mostly p), and 5% on the half of the atoms that is furthest from the defect.", "bonds_and_near_distances_that_change_most_Å_from_0_to_-1": ["Al2–O1 2.097 → 2.561", "Al5–Al2 3.065 → 2.719", "Al4–Al2 3.057 → 2.819", "Al1–Al4 3.069 → 2.927", "Al1–Al2 2.720 → 2.629", "Al7–O1 1.917 → 1.840", "Al6–O1 1.912 → 1.844", "N3–Al1 1.904 → 1.955", "N2–Al2 1.921 → 1.972"], "shortest_distances_between_a_vacancy's_neighbours_Å": ["Al–Al 2.72 → 2.63 (3.07 in the perfect crystal)", "Al–Al 3.07 → 2.72 (3.07 in the perfect crystal)", "Al–Al 2.87 → 2.97 (3.11 in the perfect crystal)", "Al–Al 3.06 → 2.82 (3.07 in the perfect crystal)", "Al–Al 3.07 → 2.93 (3.11 in the perfect crystal)", "Al–Al 3.08 → 3.10 (3.11 in the perfect crystal)"], "columns": "atom | place at x = 0, in Å from the defect's middle | move to x = 1, in Å | moments at x = 0 and 1, in μB | Bader charges likewise", "nearest_atoms": ["O1 | 0.87 0.50 -1.37 | 0.16 0.12 -0.04 | 0.00 0.00 | -1.84 -1.81", "Al1 | 0.63 0.37 1.76 | -0.07 0.04 0.00 | 0.00 0.14 | 2.25 2.08", "Al2 | -0.76 -0.43 -0.43 | -0.12 -0.16 0.24 | 0.00 0.15 | 1.12 0.90", "Al3 | 0.72 0.42 -3.19 | 0.01 0.01 0.03 | 0.00 0.00 | 2.50 2.50", "Al4 | -2.43 0.26 2.03 | 0.07 0.09 -0.03 | 0.00 0.14 | 1.79 1.70", "Al5 | -0.99 -2.23 2.04 | 0.02 -0.04 -0.10 | 0.00 0.12 | 1.76 1.54", "Al6 | 2.27 -0.51 -0.54 | -0.06 0.02 0.02 | 0.00 0.01 | 2.49 2.49", "Al7 | 0.69 2.21 -0.53 | 0.02 -0.01 -0.01 | 0.00 0.00 | 2.49 2.49", "N1 | -0.87 -2.23 -1.10 | -0.03 -0.08 -0.04 | 0.00 0.06 | -2.49 -2.51", "N2 | -2.37 0.37 -1.10 | 0.00 -0.02 0.04 | 0.00 0.00 | -2.49 -2.49", "N3 | 2.27 -0.49 1.35 | -0.02 0.01 0.03 | 0.00 0.01 | -2.50 -2.51"]}, "curves_in_HSE06": {"columns": "x | Q in u½Å | the cell's energy in eV above its own minimum, of O_N–v_N(0) | of O_N–v_N(-1). Brackets mark a point that the curve leaves out, as one charge's electrons are changing their state there or before it, and a dash one that wasn't obtained.", "points": ["-1.25 | -2.90 | 2.689 | –", "-1.02 | -2.35 | 1.477 | –", "-0.75 | -1.74 | 0.670 | –", "-0.43 | -0.99 | 0.183 | (1.203)", "0.00 | 0.00 | 0.000 | 0.677", "0.25 | 0.58 | 0.049 | 0.399", "0.50 | 1.16 | 0.188 | 0.187", "0.75 | 1.74 | 0.412 | 0.049", "1.00 | 2.31 | 0.725 | 0.000", "1.43 | 3.30 | 1.482 | 0.165", "1.80 | 4.17 | 2.386 | 0.621", "2.18 | 5.05 | (3.530) | 1.407", "2.58 | 5.97 | (5.048) | 2.607"]}, "host_crystal": {"primitive_cell_Å": ["3.1071 0.0000 0.0000", "-1.5536 2.6908 0.0000", "0.0000 0.0000 4.9789"], "supercell_matrix": [[-4, 0, 0], [1, -2, 2], [2, 5, 0]], "nearest_image_Å": 12.4, "means_over_directions_in_r²SCAN": {"optical_permittivity": 4.24, "static_permittivity": 8.23, "mean_longitudinal_optical_phonon_meV": 113}, "masses_of_one_band_and_valley_in_HSE06": {"electron": {"density_of_states": 0.3, "harmonic_mean": 0.3}, "hole": {"density_of_states": 1.6, "harmonic_mean": 0.64}}}, "notes_on_the_results": {"notes_with_values_in_HSE06_unless_they_name_another_method": ["At the other charge's structure O_N–v_N(0) has a lower electronic state than the one whose values are given: by 0.07 eV in DD-r²SCAN (net spin 0 μB) and 0.06 eV in r²SCAN (net spin 0 μB).", "This O_N–v_N(-1) lies 0.13 eV above the lowest that was found at that charge, and so is metastable. The level between the two charges' lowest states is at 4.68 eV from the valence band's edge."]}, "run_times": ["HSE06 relaxation and search for lower electronic states in our DFT code, 4 runs (159 atoms): 21 to 30 s each on one H100.", "HSE06 in our DFT code: both charges' relaxations, the points of both curves, and the searches for lower electronic states (159 atoms): 141 s on one H100.", "HSE06 relaxation of the perfect supercell, and band edges in the primitive cell, in our DFT code (160 atoms): 10 s on one H200.", "HSE06 electron–phonon couplings with the band edges in our DFT code (159 atoms): 94 s on one H100.", "DD-r²SCAN in our DFT code: both charges' relaxations, the points of both curves, and the searches for lower electronic states (159 atoms): 206 s on one H100.", "DD-r²SCAN relaxation of the perfect supercell, and band edges in the primitive cell, in our DFT code (160 atoms): 15 s on one H200.", "HISS in our DFT code: both charges' relaxations, the points of both curves, and the searches for lower electronic states (159 atoms): 201 s on one H100.", "HISS relaxation of the perfect supercell, and band edges in the primitive cell, in our DFT code (160 atoms): 26 s on one H200.", "r²SCAN in our DFT code: both charges' relaxations, the points of both curves, and the searches for lower electronic states (159 atoms): 635 s on 32 vCPUs (AMD EPYC 9755).", "r²SCAN relaxation of the perfect supercell, and band edges in the primitive cell, in our DFT code (160 atoms): 20 s on one H200."]}